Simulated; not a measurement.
{"property": "core-level binding energies and their shifts (XPS)", "surface": "bare NiSi(010), in the setting Pnma, whose b is the shortest axis", "species": "Ti(OMe)4 (tetramethoxotitanium), adsorbed whole. Its Ti is bonded to 2 Ni of the surface; 3 of its O are each bonded to 1 Si of the surface.", "structure_from": "r²SCAN+rVV10 in our DFT code relaxed it, after a search with a learned potential. It's the lowest structure found in which the adsorbate stays whole, and its reactions, which may lead lower, weren't searched for. In that functional it lies at -3.63 eV from the clean slab and the free adsorbate.", "series": ["Core levels after adsorption of compounds of Ti on bare NiSi(010), in the setting Pnma, whose b is the shortest axis, changing the ligands", "Core levels after adsorption of Ti(OMe)4 on bare silicides and aluminides, changing the compound"], "slab": "The slab was cut from the bulk crystal, with 5 atomic layers. The lowest 2 are held at the bulk's places. Here its cell has 40 Ni, 40 Si, Ti, 4 C, 4 O and 12 H in all, on 1.13 nm², which makes 0.89 of the added species per nm². This five-layer slab takes a (1×2) distortion of up to 0.5 Å, which is calculated and not a measured one, and an adsorbate can change it. The clean face is metastable, as a rearranged form of a slab of 80 atoms lies about 0.1 eV lower in r²SCAN+rVV10.", "definition": "A binding energy is the energy that takes one electron out of that atom's core shell, with the other electrons relaxed and the nuclei held, as in the main line of an X-ray photoelectron spectrum (XPS). It counts from the Fermi level. For a shift from a gas, the clean face's work function is added. A shift is this line less the other, so that a positive one is a higher binding energy. Its initial-state part is the change in the depth of the shell's Kohn–Sham level without a hole, and its final-state part is the rest, which is negative where the hole is better screened. Satellites, multiplets and vibrations are left out.", "method": "Plane-wave PAW DFT in VASP 6.6.1, in r²SCAN, RPBE and PBEsol, all on that one structure, with a cutoff of 450 eV, real-space projectors, Gaussian smearing of 0.15 eV, a shifted 3×3 mesh, and the Coulomb kernel cut off across the vacuum. The PAW files are Ni, Si_GW, Ti_sv, C, O and H. Each energy is the difference of two self-consistent total energies, with and without the hole (ΔSCF). The hole is spherical and has no spin, and the rest of the core is frozen. The runs have no spin. The electron goes to the Fermi level. Our own classical correction, for a charge and its mirror image with the calculated dipole, takes out the repulsion of the hole's periodic images. Charges are Bader's, from critic2, and count the hole's own. They're only a rough guide to a shift, since a hole makes its atom's basin swell, and the border between two atoms of one element moves easily. So a species' gain of Bader electrons overstates what the hole draws from the slab, most of all where its atom is bonded to the surface. A bond here is a distance within about 0.4 Å of the sum of two covalent radii.", "scale": "The calculation gives only differences, so each functional is made to match one measured line of each element, which no shift depends on: Ti 2p3/2 at 453.8 eV from the Fermi level in titanium (as given by the X-Ray Data Booklet); O 1s at 539.9 eV in H2O gas (as given by Ozaki et al., 2016); C 1s at 290.84 eV in CH4 gas (as given by Wang and Chong, 2025); Ni 2p3/2 at 852.8 eV from the Fermi level in NiAl (as given by Hsu et al., 1988); Si 2p3/2 at 107.1 eV in SiH4 gas (our estimate from the 107.3 eV that Ozaki et al., 2016 give for Si 2p, which we take for the doublet's centre).", "known_errors": "Our lab check was on faces of metals, clean and with atoms or small molecules. r²SCAN missed 19 measured shifts of the substrate's own top atoms by 0.07 eV on average, or 20% of their mean size (RPBE by 0.06 eV and PBEsol by 0.06 eV), and by 0.1 at most, and had the right sign in 15 of the 15 of 0.2 eV or more. It missed 34 binding energies by 0.20 eV on average, or 0.05% (RPBE by 0.26 eV and PBEsol by 0.27 eV), and by 0.7 at most. In a change of those from one species or surface to another it missed by 0.29 eV, or 23% of the changes' mean size. That met our own marks. It had no case like this one, with such a species on this sort of substrate, so these values' errors may be larger. A transition metal's own line in a compound is less sure: r²SCAN missed 6 measured shifts of Ti, Cr, Fe and Co between gases by 0.45 eV on average, or 18% (HSE06 by 0.30 eV). The scale of Ti and Ni is set in a metallic crystal, and carries over to other materials less well. On such scales r²SCAN's binding energies of gases were off from measurements by -0.1 to +0.1 eV for Sn, -1.2 to -0.3 eV for Ti, -1.1 to -0.3 eV for Cr, +0.3 to +0.4 eV for Fe and +0.2 to +0.9 eV for Co (at most 0.3%), and no other element was tested. A distance between such a line and another element's has that error too, and shifts between like compounds should be surer. On the molecules by which we chose the PAW files, r²SCAN's shifts differed on average from those of all-electron PySCF, whose whole core relaxes, by 0.09 eV for Ti (3%; 3 molecules; 0.10 eV in the final-state part alone), 0.03 eV for O (2%; 8 molecules; 0.05 eV in the final-state part alone), 0.05 eV for C (1%; 10 molecules; 0.03 eV in the final-state part alone), 0.08 eV for Ni (8%; 3 molecules; 0.23 eV in the final-state part alone) and 0.18 eV for Si (7%; 6 molecules; 0.11 eV in the final-state part alone). In tests on Al, Cu or Ru, a line moved by 0.02 eV on average and 0.07 at most with the holes twice as far apart, at the same coverage (6 holes, in PBEsol); by 0.01 eV on average and 0.02 at most with a finer k-mesh (6 holes, in PBEsol); by 0.04 eV on average and 0.14 at most with a cutoff of 600 eV and exact projectors (6 holes, in r²SCAN). At the top of a tall species the holes' distance moved one by 0.11 eV. No thicker slab of a metal was tested. No shift of a surface species from a free molecule was checked against measurements, and such a one also has the error of the face's vacuum level. The lines are for this coverage, and include the field of the species in the other cells. In three PBEsol tests outside metals, a quarter of the coverage moved a line by 0.14 to 0.37 eV, or 14 to 27% of the species' change to the vacuum level. A line also depends on its structure: bonds 0.02 Å shorter moved one molecule's Hf 4f by 0.22 eV.", "doubts_on_the_structure": ["It counts as whole, but has 1 Ti–O bond stretched by over 18%, and so has gone part of the way to a reaction."], "substrate": {"about": "Its own lines are of a hole in a supercell of 96 atoms of the bulk crystal, at the slab's calculated lattice. The scales' crystals have lattices of their own, so even a pure metal's line can differ a little from the one that sets its scale.", "binding_energy_eV": {"Ni 2p3/2": {"r²SCAN": 853.74, "RPBE": 853.68, "PBEsol": 853.66}, "Si 2p3/2": {"r²SCAN": 99.57, "RPBE": 99.68, "PBEsol": 99.77}}, "clean_face's_work_function_eV": {"r²SCAN": 4.72, "RPBE": 4.54, "PBEsol": 4.73}, "work_function_with_the_species_in_r²SCAN_eV": 3.22}, "lines": [{"line": "Ti 2p3/2", "atom": "Ti1", "which_is": "Ti in Ti(OMe)4, bonded to 4 O, and to 2 Ni of the surface", "atoms_like_it_with_itself": 1, "bond_lengths_ang": {"O": [1.77, 2.06, 2.09, 2.21], "surface Ni": [2.36, 3.23]}, "height_over_the_clean_face's_outermost_heavy_atom_ang": 1.6, "doubt": "So cases with and without spin compare poorly.", "binding_energy_eV": {"RPBE": 455.4, "PBEsol": 455.4}, "shifts": [{"from": "free Ti(OMe)4's Ti bonded to 4 O", "eV": {"RPBE": -2.44, "PBEsol": -2.18}, "initial-state_part_in_r²SCAN_eV": 1.53, "final-state_part_in_r²SCAN_eV": -3.99}], "in_r²SCAN": {"bader_charge_without_and_with_the_hole_e": [1.88, 1.51], "species'_gain_of_bader_electrons_with_the_hole": 1.25, "correction_for_the_hole's_images_already_included_eV": 0.0}}, {"line": "O 1s", "atom": "O2", "which_is": "O in Ti(OMe)4, bonded to C and Ti, and to Si of the surface", "atoms_like_it_with_itself": 3, "bond_lengths_ang": {"C": [1.43], "Ti": [2.09], "surface Si": [1.75]}, "height_over_the_clean_face's_outermost_heavy_atom_ang": 1.7, "binding_energy_eV": {"r²SCAN": 532.78, "RPBE": 532.7, "PBEsol": 532.85}, "shifts": [{"from": "free Ti(OMe)4's O bonded to C and Ti", "eV": {"r²SCAN": 0.61, "RPBE": 0.47, "PBEsol": 0.59}, "initial-state_part_in_r²SCAN_eV": 2.69, "final-state_part_in_r²SCAN_eV": -2.08}], "in_r²SCAN": {"bader_charge_without_and_with_the_hole_e": [-1.4, -0.86], "species'_gain_of_bader_electrons_with_the_hole": 0.52, "range_of_the_like_atoms'_initial-state_shifts_from_this_one_eV": [-0.3, 0.03], "correction_for_the_hole's_images_already_included_eV": -0.01}}, {"line": "C 1s", "atom": "C3", "which_is": "C in Ti(OMe)4, bonded to 3 H and O", "atoms_like_it_with_itself": 4, "bond_lengths_ang": {"H": [1.09, 1.09, 1.09], "O": [1.43]}, "height_over_the_clean_face's_outermost_heavy_atom_ang": 2.7, "binding_energy_eV": {"r²SCAN": 286.84, "RPBE": 286.74, "PBEsol": 286.69}, "shifts": [{"from": "free Ti(OMe)4's C bonded to 3 H and O", "eV": {"r²SCAN": -0.39, "RPBE": -0.56, "PBEsol": -0.48}, "initial-state_part_in_r²SCAN_eV": 1.68, "final-state_part_in_r²SCAN_eV": -2.07}], "in_r²SCAN": {"bader_charge_without_and_with_the_hole_e": [0.44, -0.63], "species'_gain_of_bader_electrons_with_the_hole": 0.53, "range_of_the_like_atoms'_initial-state_shifts_from_this_one_eV": [-0.19, 0.15], "correction_for_the_hole's_images_already_included_eV": -0.04}}, {"line": "O 1s", "atom": "O4", "which_is": "O in Ti(OMe)4, bonded to C and Ti", "atoms_like_it_with_itself": 1, "bond_lengths_ang": {"C": [1.41], "Ti": [1.77]}, "height_over_the_clean_face's_outermost_heavy_atom_ang": 3.1, "binding_energy_eV": {"r²SCAN": 531.88, "RPBE": 531.84, "PBEsol": 531.98}, "shifts": [{"from": "free Ti(OMe)4's O bonded to C and Ti", "eV": {"r²SCAN": -0.29, "RPBE": -0.39, "PBEsol": -0.29}, "initial-state_part_in_r²SCAN_eV": 1.96, "final-state_part_in_r²SCAN_eV": -2.25}], "in_r²SCAN": {"bader_charge_without_and_with_the_hole_e": [-1.13, -0.7], "species'_gain_of_bader_electrons_with_the_hole": 0.7, "correction_for_the_hole's_images_already_included_eV": -0.05}}, {"line": "Ni 2p3/2", "atom": "Ni5", "which_is": "surface Ni bonded to 6 Si, and to Ti of the species", "atoms_like_it_with_itself": 1, "bond_lengths_ang": {"Si": [2.3, 2.33, 2.39, 2.4, 2.42, 2.51], "species Ti": [3.23]}, "height_over_the_clean_face's_outermost_heavy_atom_ang": -1.4, "binding_energy_eV": {"r²SCAN": 853.5, "RPBE": 853.44, "PBEsol": 853.43}, "shifts": [{"from": "the substrate's own line", "eV": {"r²SCAN": -0.24, "RPBE": -0.24, "PBEsol": -0.24}, "initial-state_part_in_r²SCAN_eV": -0.2, "final-state_part_in_r²SCAN_eV": -0.04}], "in_r²SCAN": {"bader_charge_without_and_with_the_hole_e": [-0.47, -0.09], "correction_for_the_hole's_images_already_included_eV": 0.0}}, {"line": "Si 2p3/2", "atom": "Si6", "which_is": "surface Si bonded to 4 Ni and Si, and to O of the species", "atoms_like_it_with_itself": 3, "bond_lengths_ang": {"Ni": [2.22, 2.36, 2.38, 2.39], "Si": [2.48], "species O": [1.73]}, "height_over_the_clean_face's_outermost_heavy_atom_ang": 0.1, "binding_energy_eV": {"r²SCAN": 100.03, "RPBE": 100.07, "PBEsol": 100.16}, "shifts": [{"from": "the substrate's own line", "eV": {"r²SCAN": 0.46, "RPBE": 0.4, "PBEsol": 0.39}, "initial-state_part_in_r²SCAN_eV": 0.28, "final-state_part_in_r²SCAN_eV": 0.18}], "in_r²SCAN": {"bader_charge_without_and_with_the_hole_e": [0.94, 0.24], "range_of_the_like_atoms'_initial-state_shifts_from_this_one_eV": [-0.03, 0.05], "correction_for_the_hole's_images_already_included_eV": 0.0}}, {"line": "Ni 2p3/2", "atom": "Ni7", "which_is": "surface Ni bonded to 4 Si, and to Ti of the species", "atoms_like_it_with_itself": 1, "bond_lengths_ang": {"Si": [2.22, 2.22, 2.24, 2.34], "species Ti": [2.36]}, "height_over_the_clean_face's_outermost_heavy_atom_ang": -0.1, "binding_energy_eV": {"r²SCAN": 853.49, "RPBE": 853.43, "PBEsol": 853.4}, "shifts": [{"from": "the substrate's own line", "eV": {"r²SCAN": -0.25, "RPBE": -0.25, "PBEsol": -0.26}, "initial-state_part_in_r²SCAN_eV": -0.28, "final-state_part_in_r²SCAN_eV": 0.03}], "in_r²SCAN": {"bader_charge_without_and_with_the_hole_e": [-0.8, -0.4], "correction_for_the_hole's_images_already_included_eV": 0.0}}], "agreement_of_the_functionals": {"shifts_whose_sign_they_agree_on": 7, "shifts_whose_sign_they_disagree_on": 0, "their_mean_span": "0.11 eV, or 16% of the shifts' mean size"}, "clean_face's_top_atoms'_binding_energies_in_r²SCAN_eV": ["Si bonded to 4 Ni and Si, 0.0 Å deep: 98.99", "Ni bonded to 4 Si, 0.0 Å deep: 852.90", "Si bonded to 5 Ni, 0.0 Å deep: 99.49", "Ni bonded to 5 Si, 0.1 Å deep: 852.82", "Ni bonded to 6 Si, 1.4 Å deep: 853.49", "Si bonded to 6 Ni and Si, 1.7 Å deep: 99.35", "Ni bonded to 6 Si, 2.0 Å deep: 853.55"], "structure": {"about": "In Å, with z along the outward normal. The atoms with lines are numbered, and the rest of the species and the slab's nearest atoms follow.", "cell_ang": [[10.179, 0.0, 0.0], [0.0, 11.095, 0.0], [0.0, 0.0, 22.0]], "atoms": ["Ti1 0.00 0.00 0.00", "O2 -2.05 0.37 0.05", "C3 3.02 -0.01 1.13", "O4 0.11 -0.99 1.47", "Ni5 0.77 1.00 -2.97", "Si6 2.36 -0.07 -1.55", "Ni7 0.65 -1.48 -1.73", "O 2.16 0.46 0.09", "H 2.57 0.25 2.09", "H 3.16 -1.09 1.06", "H 3.99 0.49 1.03", "C -2.63 1.36 0.91", "H -2.56 2.35 0.45", "H -2.09 1.34 1.86", "H -3.68 1.12 1.08", "C 0.40 -2.25 2.02", "H -0.51 -2.85 2.06", "H 0.79 -2.11 3.04", "H 1.14 -2.77 1.41", "C 0.73 2.81 1.06", "O 0.08 2.06 0.02", "H 1.80 2.91 0.83", "H 0.59 2.28 2.00", "H 0.28 3.81 1.11", "Si -0.20 2.71 -1.57", "Si -2.74 -0.05 -1.51", "Si 1.67 -2.55 -3.38", "Si -0.90 -0.58 -3.09", "Si -0.16 2.09 -4.81", "Si -0.02 -3.72 -1.73", "Ni 3.23 -2.25 -1.78", "Ni 3.32 1.57 -2.98", "Si 1.72 3.20 -3.03", "Si 4.26 -0.61 -3.04", "Si 2.40 0.47 -4.80", "Ni -1.81 -2.23 -1.74", "Ni -1.77 1.60 -2.97", "Ni 0.71 -1.04 -4.82", "Ni -1.92 4.13 -1.66", "Ni 3.20 4.08 -1.60", "Ni 0.68 4.88 -1.76", "Si 4.90 2.66 -1.49", "Ni -4.44 -1.51 -1.62", "Ni 0.82 0.93 -6.55"]}, "run_times": ["the ground state of a slab in VASP, in PBEsol and then RPBE and then r²SCAN (101 atoms): 2,480 s on 16 vCPUs (Intel Xeon).", "a core hole of a slab in VASP, in PBEsol and then RPBE and then r²SCAN, 7 runs (101 atoms): 1,514 to 3,031 s each on 16 vCPUs (AMD EPYC)."]}